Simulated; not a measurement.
{"formula": "Mg2CdO3", "space_group": "Cc", "property": "phonon spectrum", "method": {"name": "harmonic phonons by finite displacements in r²SCAN", "program": "The DFT code for the forces and phonopy 4.13 for the interpolation, with our own scripts for the force constants and sums", "known_error": "In our tests of r²SCAN on insulators without moments, the highest optical frequency at Γ, without any longitudinal shift, was typically 1.3% from the measured one (91 crystals) and the entropy at 298 K 1.2% (62), with nine in ten within about 6 and 4%, but one soft polar mode was 30% too low."}, "notes": ["The force constants are from frozen waves at 6 distinct wavevectors, on a superlattice that is at least 11 Å across.", "The LO–TO splitting is from Born charges and ε∞ found by perturbation theory with r²SCAN.", "The optical frequencies at Γ are without the shift of the longitudinal modes.", "The sums over the modes are given whether or not the crystal survives to each temperature, and leave out anharmonicity and thermal expansion.", "An instability between the calculated wavevectors could be missed, as could a weak one to a uniform strain.", "The Debye temperature is that of a Debye spectrum with the same mean frequency, and can lie far from the usual one, which rests on the sound waves.", "The dispersion's lines are in the reciprocal axes of the conventional cell, and run from Γ up to the wave that doubles the primitive cell. A point with * is interpolated, which is least sure for the lowest branches, and can make a real mode imaginary. At ζ = 0 the longitudinal modes have their shift for that direction.", "Wavevectors q are in the reciprocal axes of the conventional cell. After ≡ comes the shortest equivalent one.", "The remaining notes are on the crystal's structure and ground state.", "The gap of an oxide of Zn, Cd, In or tetravalent Sn in r²SCAN is often half the real one."], "caution": "The crystal's structure or ground state is in some doubt; see the notes after the results.", "structure": {"cell": {"a": 5.773, "b": 10.069, "c": 5.73, "beta": 108.78}, "sites": [["Mg", "4a", 0, 0.0827, 0], ["Mg", "4a", 0.0006, 0.2448, 0.4994], ["Cd", "4a", 0.0028, 0.4135, 0.0071], ["O", "4a", 0.3568, 0.0992, 0.1043], ["O", "4a", 0.362, 0.2666, 0.6335], ["O", "4a", 0.4041, 0.4187, 0.1359]], "relaxed_in": "r²SCAN", "starting_structure": "a calculated one from the Alexandria database"}, "values": {"has_imaginary_modes": false, "highest_frequency_cm-1": 655, "optical_frequencies_at_gamma_cm-1": [80, 87, 102, 132, 172, 179, 203, 228, 265, 268, 336, 350, 362, 367, 389, 404, 435, 438, 441, 455, 460, 492, 495, 497, 501, 514, 521, 522, 525, 530, 531, 557, 558], "highest_longitudinal_frequency_at_gamma_cm-1": 655, "frequencies_at_zone_boundary_cm-1": {"q = (1, 0, 0) ≡ (0, 1, 0)": [58, 69, 81, 85, 104, 107, 153, 155, 194, 211, 221, 264, 282, 282, 330, 330, 380, 395, 409, 415, 440, 444, 464, 480, 488, 493, 500, 511, 514, 520, 522, 533, 545, 553, 600, 621], "q = (0, 0, 1/2)": [63, 63, 70, 70, 103, 103, 190, 190, 210, 210, 234, 234, 271, 271, 342, 342, 385, 385, 412, 412, 449, 449, 457, 457, 493, 493, 506, 506, 520, 520, 526, 526, 557, 557, 604, 604], "q = (1/2, 1/2, 0)": [64, 87, 93, 99, 107, 112, 149, 177, 214, 222, 245, 250, 276, 284, 317, 342, 362, 379, 395, 422, 429, 431, 458, 486, 488, 507, 513, 516, 519, 524, 532, 535, 540, 556, 597, 618], "q = (1/2, 1/2, 1/2)": [73, 79, 83, 90, 102, 109, 161, 181, 197, 203, 222, 252, 275, 287, 302, 332, 376, 384, 398, 409, 424, 442, 466, 476, 498, 503, 511, 515, 520, 527, 532, 545, 547, 564, 590, 605], "q = (1, 0, 1/2) ≡ (0, 1, 1/2)": [79, 79, 100, 100, 114, 114, 184, 184, 213, 213, 237, 237, 287, 287, 329, 329, 348, 348, 398, 398, 431, 431, 466, 466, 501, 501, 516, 516, 530, 530, 545, 545, 566, 566, 592, 592]}, "dispersion_cm-1": {"(ζ, 0, 0)": {"ζ = 0": [0, 0, 0, 80, 87, 102, 132, 175, 179, 203, 228, 267, 268, 341, 350, 362, 367, 389, 404, 435, 438, 443, 460, 475, 492, 497, 500, 514, 518, 521, 525, 529, 531, 540, 557, 654], "ζ = 1/2*": [58, 66, 97, 98, 108, 116, 147, 168, 215, 230, 247, 249, 284, 288, 315, 346, 347, 384, 393, 418, 433, 438, 460, 478, 488, 503, 507, 513, 522, 522, 530, 534, 548, 577, 583, 617], "ζ = 1": [58, 69, 81, 85, 104, 107, 153, 155, 194, 211, 221, 264, 282, 282, 330, 330, 380, 395, 409, 415, 440, 444, 464, 480, 488, 493, 500, 511, 514, 520, 522, 533, 545, 553, 600, 621]}, "(0, ζ, 0)": {"ζ = 0": [0, 0, 0, 80, 87, 102, 132, 172, 182, 205, 228, 265, 268, 336, 351, 362, 370, 389, 411, 436, 441, 453, 455, 462, 495, 496, 501, 508, 514, 522, 522, 529, 530, 550, 558, 652], "ζ = 1/2*": [35, 64, 81, 90, 94, 106, 143, 160, 173, 205, 229, 240, 285, 317, 343, 349, 379, 390, 405, 427, 440, 448, 460, 474, 490, 494, 500, 509, 516, 519, 524, 531, 544, 551, 569, 642], "ζ = 1": [58, 69, 81, 85, 104, 107, 153, 155, 194, 211, 221, 264, 282, 282, 330, 330, 380, 395, 409, 415, 440, 444, 464, 480, 488, 493, 500, 511, 514, 520, 522, 533, 545, 553, 600, 621]}, "(0, 0, ζ)": {"ζ = 0": [0, 0, 0, 80, 88, 102, 135, 172, 179, 203, 228, 265, 268, 338, 350, 363, 367, 404, 416, 435, 438, 443, 455, 460, 492, 497, 501, 509, 521, 521, 525, 528, 531, 557, 557, 640], "ζ = 1/4*": [38, 40, 77, 79, 91, 104, 160, 175, 189, 213, 226, 248, 251, 333, 337, 371, 376, 389, 410, 414, 444, 448, 456, 457, 491, 498, 501, 509, 521, 522, 525, 528, 555, 557, 563, 630], "ζ = 1/2": [63, 63, 70, 70, 103, 103, 190, 190, 210, 210, 234, 234, 271, 271, 342, 342, 385, 385, 412, 412, 449, 449, 457, 457, 493, 493, 506, 506, 520, 520, 526, 526, 557, 557, 604, 604]}}, "density_of_states": {"bin_width_cm-1": 40, "percent_of_modes": [0, 5, 11, 2, 6, 7, 5, 4, 5, 7, 8, 7, 13, 14, 4, 2, 0]}, "mean_frequency_cm-1": 355, "mean_frequency_by_element_cm-1": {"Mg": 355, "Cd": 125, "O": 433}, "debye_temperature_of_the_mean_frequency_K": 682, "widest_gap_cm-1": 12, "branch_groups": [{"branches": 6, "range_cm-1": [0, 120], "kinetic_energy_percent": {"Cd": 81, "O": 11}}, {"branches": 30, "range_cm-1": [132, 655], "kinetic_energy_percent": {"O": 58, "Mg": 38}}], "zero_point_energy_meV_per_atom": 66.1, "vibrational_free_energy_meV_per_atom": {"50 K": 66, "100 K": 64, "200 K": 55, "298 K": 39, "600 K": -46, "1000 K": -216}, "vibrational_entropy_J_per_K_mol_atoms": {"50 K": 1.5, "100 K": 4.9, "200 K": 12.4, "298 K": 19.2, "600 K": 34.2, "1000 K": 46.4}, "isochoric_heat_capacity_J_per_K_mol_atoms": {"50 K": 3.0, "100 K": 7.2, "200 K": 14.8, "298 K": 19.1, "600 K": 23.2, "1000 K": 24.3}, "isochoric_specific_heat_at_298_K_J_per_g_K": 0.548, "mean_on_site_force_constant_N_per_m": {"Mg": 210, "Cd": 158, "O": 193}, "rms_displacement_along_one_axis_at_298_K_Å": {"Mg": 0.083, "Cd": 0.094, "O": 0.087}, "rms_displacement_along_one_axis_at_0_K_Å": {"Mg": 0.05, "Cd": 0.04, "O": 0.055}, "rms_displacement_by_axis_at_298_K_Å": {"Mg": {"a": 0.082, "b": 0.081, "c": 0.084}, "Cd": {"a": 0.093, "b": 0.092, "c": 0.098}, "O": {"a": 0.087, "b": 0.086, "c": 0.09}}}, "ground_state": {"method": "r²SCAN", "program": "dft", "energy_above_hull_meV_per_atom": 126, "magnetic_order": "none"}, "notes_on_the_results": {"notes": ["The zone's boundary is listed only where a wave doubles the cell. The softest mode there has 82% of its kinetic energy on Cd and 12% on O. Cd moves furthest.", "The remaining notes are on the crystal's structure and ground state.", "Another structure of this formula, one from OQMD in space group P-3m1, lies 72 meV per atom below the crystal."]}, "run_times": {"this_property": ["r²SCAN single point (12 atoms, 192 k-points): 22 s on 4 vCPUs (AMD EPYC).", "r²SCAN single point, 162 runs: from 6 s (12 atoms, 192 k-points) to 25 s (24 atoms, 96 k-points) on 16 vCPUs, summing to 44 min.", "r²SCAN DFPT permittivity and Born charges with their ground state (12 atoms, 96 k-points, further k-points of its own for the field's response): 41 s on 16 vCPUs (AMD EPYC).", "phonopy, phonon spectrum and thermal properties from given force constants (12 atoms): 6 s on 4 vCPUs (AMD EPYC).", "phonopy, phonon density of states from given force constants (12 atoms): 3 s on 4 vCPUs (AMD EPYC).", "phonopy, phonon dispersion from given force constants (12 atoms): 1 s on 4 vCPUs (AMD EPYC).", "Together these used 12 vCPU-hours."]}}